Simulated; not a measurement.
{"formula": "C24H24F6PS16", "space_group": "P-1", "property": "electric field gradients and quadrupole couplings", "method": {"name": "r²SCAN+rVV10", "program": "dft", "known_error": "In our tests on 74 crystals, 83 quadrupole couplings of various elements lay typically 10% from the measured ones, and within 25% four times in five, though small ones can be far off."}, "notes": ["The gradients are for atoms at rest. Vzz is the tensor's principal value of largest size. A coupling is the size of eQVzz/h, for the isotope's tabulated quadrupole moment Q (Stone, IAEA, INDC(NDS)-0833, 2021). A site's number counts its element's sites in the structure's order.", "Our tests had no ²H. Where water or a CH₃, NH₃ or NH₄ group turns, a measured coupling is an average, and can be far smaller."], "caution": "Some of these results are doubtful; see the notes after them.", "values": {"sites": {"C1": {"Vzz_1e21_V_per_m2": 1.69, "asymmetry": 0.15}, "C2": {"Vzz_1e21_V_per_m2": 1.03, "asymmetry": 0.22}, "C3": {"Vzz_1e21_V_per_m2": 2.52, "asymmetry": 0.4}, "C4": {"Vzz_1e21_V_per_m2": 1.67, "asymmetry": 0.31}, "C5": {"Vzz_1e21_V_per_m2": 2.17, "asymmetry": 0.2}, "C6": {"Vzz_1e21_V_per_m2": 2.17, "asymmetry": 0.26}, "C7": {"Vzz_1e21_V_per_m2": 2.9, "asymmetry": 0.42}, "C8": {"Vzz_1e21_V_per_m2": 2.65, "asymmetry": 0.51}, "C9": {"Vzz_1e21_V_per_m2": 1.65, "asymmetry": 0.14}, "C10": {"Vzz_1e21_V_per_m2": 1.2, "asymmetry": 0.26}, "C11": {"Vzz_1e21_V_per_m2": 2.62, "asymmetry": 0.46}, "C12": {"Vzz_1e21_V_per_m2": 1.61, "asymmetry": 0.24}, "H1": {"Vzz_1e21_V_per_m2": 2.83, "asymmetry": 0.04, "isotope": "2H", "quadrupole_coupling_size_MHz": 0.195, "highest_NQR_line_MHz": 0.148}, "H2": {"Vzz_1e21_V_per_m2": 2.88, "asymmetry": 0.04, "isotope": "2H", "quadrupole_coupling_size_MHz": 0.199, "highest_NQR_line_MHz": 0.151}, "H3": {"Vzz_1e21_V_per_m2": 2.58, "asymmetry": 0.01, "isotope": "2H", "quadrupole_coupling_size_MHz": 0.178, "highest_NQR_line_MHz": 0.134}, "H4": {"Vzz_1e21_V_per_m2": 2.83, "asymmetry": 0.03, "isotope": "2H", "quadrupole_coupling_size_MHz": 0.196, "highest_NQR_line_MHz": 0.148}, "H5": {"Vzz_1e21_V_per_m2": 2.65, "asymmetry": 0.04, "isotope": "2H", "quadrupole_coupling_size_MHz": 0.183, "highest_NQR_line_MHz": 0.139}, "H6": {"Vzz_1e21_V_per_m2": 2.77, "asymmetry": 0.03, "isotope": "2H", "quadrupole_coupling_size_MHz": 0.191, "highest_NQR_line_MHz": 0.145}, "H7": {"Vzz_1e21_V_per_m2": 2.73, "asymmetry": 0.02, "isotope": "2H", "quadrupole_coupling_size_MHz": 0.189, "highest_NQR_line_MHz": 0.142}, "H8": {"Vzz_1e21_V_per_m2": 2.76, "asymmetry": 0.04, "isotope": "2H", "quadrupole_coupling_size_MHz": 0.191, "highest_NQR_line_MHz": 0.145}, "H9": {"Vzz_1e21_V_per_m2": 2.77, "asymmetry": 0.02, "isotope": "2H", "quadrupole_coupling_size_MHz": 0.191, "highest_NQR_line_MHz": 0.145}, "H10": {"Vzz_1e21_V_per_m2": 2.8, "asymmetry": 0.04, "isotope": "2H", "quadrupole_coupling_size_MHz": 0.193, "highest_NQR_line_MHz": 0.147}, "H11": {"Vzz_1e21_V_per_m2": 2.78, "asymmetry": 0.03, "isotope": "2H", "quadrupole_coupling_size_MHz": 0.192, "highest_NQR_line_MHz": 0.146}, "H12": {"Vzz_1e21_V_per_m2": 2.72, "asymmetry": 0.04, "isotope": "2H", "quadrupole_coupling_size_MHz": 0.188, "highest_NQR_line_MHz": 0.143}, "P": {"Vzz_1e21_V_per_m2": -0.22, "asymmetry": 0.34}, "S1": {"Vzz_1e21_V_per_m2": -24.9, "asymmetry": 0.75, "Vzz_axis": "at 89° to its shortest bond (to C)", "isotope": "33S", "quadrupole_coupling_size_MHz": 41.7, "highest_NQR_line_MHz": 22.7}, "S2": {"Vzz_1e21_V_per_m2": -20.4, "asymmetry": 0.96, "Vzz_axis": "at 90° to its shortest bond (to C)", "isotope": "33S", "quadrupole_coupling_size_MHz": 34.2, "highest_NQR_line_MHz": 19.6}, "S3": {"Vzz_1e21_V_per_m2": -20.0, "asymmetry": 0.99, "isotope": "33S", "quadrupole_coupling_size_MHz": 33.6, "highest_NQR_line_MHz": 19.4}, "S4": {"Vzz_1e21_V_per_m2": -20.2, "asymmetry": 0.97, "Vzz_axis": "at 90° to its shortest bond (to C)", "isotope": "33S", "quadrupole_coupling_size_MHz": 33.9, "highest_NQR_line_MHz": 19.4}, "S5": {"Vzz_1e21_V_per_m2": -24.4, "asymmetry": 0.77, "Vzz_axis": "at 89° to its shortest bond (to C)", "isotope": "33S", "quadrupole_coupling_size_MHz": 40.9, "highest_NQR_line_MHz": 22.4}, "S6": {"Vzz_1e21_V_per_m2": -23.9, "asymmetry": 0.79, "Vzz_axis": "at 90° to its shortest bond (to C)", "isotope": "33S", "quadrupole_coupling_size_MHz": 40.1, "highest_NQR_line_MHz": 22.0}, "S7": {"Vzz_1e21_V_per_m2": -23.1, "asymmetry": 0.82, "Vzz_axis": "at 89° to its shortest bond (to C)", "isotope": "33S", "quadrupole_coupling_size_MHz": 38.8, "highest_NQR_line_MHz": 21.5}, "S8": {"Vzz_1e21_V_per_m2": -20.6, "asymmetry": 0.96, "Vzz_axis": "at 89° to its shortest bond (to C)", "isotope": "33S", "quadrupole_coupling_size_MHz": 34.5, "highest_NQR_line_MHz": 19.7}, "F1": {"Vzz_1e21_V_per_m2": 19.0, "asymmetry": 0.04}, "F2": {"Vzz_1e21_V_per_m2": 19.2, "asymmetry": 0.01}, "F3": {"Vzz_1e21_V_per_m2": 19.1, "asymmetry": 0.03}}}, "structure": {"cell": {"a": 6.607, "b": 8.974, "c": 15.249, "alpha": 89.97, "beta": 89.24, "gamma": 69.32}, "sites": [["C", "2i", 0.0409, 0.5117, 0.3067], ["C", "2i", 0.0463, 0.4314, 0.1019], ["C", "2i", 0.076, 0.4039, 0.8613], ["C", "2i", 0.12, 0.5494, 0.6868], ["C", "2i", 0.1344, 0.3294, 0.4425], ["C", "2i", 0.2341, 0.2393, 0.5125], ["C", "2i", 0.3104, 0.3741, 0.8343], ["C", "2i", 0.2954, 0.0924, 0.2301], ["C", "2i", 0.3249, 0.0531, 0.6472], ["C", "2i", 0.4505, 0.3778, 0.912], ["C", "2i", 0.4836, 0.9253, 0.8074], ["C", "2i", 0.4905, 0.1091, 0.639], ["H", "2i", -0.0414, 0.4021, 0.0485], ["H", "2i", 0.0661, 0.3418, 0.1522], ["H", "2i", 0.0805, 0.3112, 0.9089], ["H", "2i", 0.2057, 0.4236, 0.0776], ["H", "2i", 0.1848, 0.0963, 0.1769], ["H", "2i", 0.2304, 0.2004, 0.2695], ["H", "2i", 0.3769, 0.2589, 0.8016], ["H", "2i", 0.4474, 0.2868, 0.9592], ["H", "2i", 0.4161, 0.0306, 0.8489], ["H", "2i", 0.3817, 0.6499, 0.1087], ["H", "2i", 0.3928, 0.4943, 0.9439], ["H", "2i", 0.4954, 0.822, 0.8478], ["P", "1a", 0, 0, 0], ["S", "2i", 0.0699, 0.6443, 0.2286], ["S", "2i", 0.1077, 0.6766, 0.5983], ["S", "2i", 0.123, 0.1167, 0.5682], ["S", "2i", 0.245, 0.4502, 0.3849], ["S", "2i", 0.2885, 0.9229, 0.7253], ["S", "2i", 0.2867, 0.9252, 0.2943], ["S", "2i", 0.3389, 0.5199, 0.7555], ["S", "2i", 0.4819, 0.2359, 0.551], ["F", "2i", 0.0616, 0.9099, 0.0934], ["F", "2i", 0.1639, 0.844, 0.9502], ["F", "2i", 0.1948, 0.069, 0.0105]], "relaxed_in": "r²SCAN+rVV10", "starting_structure": "a measured one from the Crystallography Open Database"}, "ground_state": {"method": "r²SCAN+rVV10", "program": "dft", "energy_above_hull_meV_per_atom": 147, "magnetic_order": "none"}, "notes_on_the_results": {"notes": ["By Löwdin's projections, S1's p orbital along the axis of Vzz holds 1.81 electrons, and the two across it 1.12 each on average; S5's p orbital along the axis of Vzz holds 1.80 electrons, and the two across it 1.13 each on average; S6's p orbital along the axis of Vzz holds 1.80 electrons, and the two across it 1.13 each on average. These counts move charge from anions to cations, so they compare only between sites with like neighbours, and to about 0.03 electron. In our tests such counts followed large changes of a gradient, but not always those of about 10%.", "At C1, C2, C3, C4, C5, C6, C7, C8, C9, C10, C11, C12, H1, H2, H3, H4, H5, H6, H7, H8, H9, H10, H11, H12, P, F1, F2 and F3, a coarser mesh of k-points may change the gradient by up to a quarter, or by 0.04 × 10²¹ V/m² where it is small.", "Where the asymmetry is near 1, Vzz's sign and axis say little.", "The remaining notes are on the crystal's structure and ground state.", "Its volume ends 7% smaller than in the measured structure from which it began. The calculation leaves out thermal and zero-point expansion.", "The ground state's Fermi level lies about 1.2 eV above a gap of about 0.5 eV, with 7 electrons between them for every 71 atoms, and about 0.4 eV below a gap of about 0.9 eV, with 1 hole between them for every 71 atoms."]}, "run_times": {"this_property": ["r²SCAN+rVV10 single point with electric field gradients, 2 runs (71 atoms): 85 s (80 k-points) and 99 s (140 k-points) on 16 vCPUs (Intel Xeon).", "r²SCAN+rVV10 single point (71 atoms, 120 k-points): 3.5 min on 16 vCPUs (Intel Xeon).", "Together these used 1.7 vCPU-hours."]}}